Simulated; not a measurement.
{"title": "GeH₄(g) → GeH₃* + H*, at two bonded surface atoms (bare Al and bare As) on AlAs(110)", "sort": "dissociative adsorption", "process": "epitaxy on AlAs from the vapour, or its doping, pretreatment or contamination", "equation": "GeH₄(g) → GeH₃* + H*", "surface": "AlAs(110): unreconstructed, and the face of cleavage rather than the usual one of growth. It is clean. The site is two bonded surface atoms (Al and As), which are bare. In the equation, * marks a group on the surface.", "molecules": ["germane"], "series": [{"series": "dissociative adsorption, as the reaction changes (crystal: AlAs; face: (110); cover of the other sites: none; at two bonded surface atoms (bare Al and bare As))", "what_changes": "the reaction", "here": "GeH₄(g) → GeH₃* + H*"}, {"series": "dissociative adsorption, as the crystal changes (reaction: GeH₄(g) → GeH₃* + H*; face: (110); cover of the other sites: none; site: two bonded surface atoms)", "what_changes": "the crystal", "here": "AlAs, at two bonded surface atoms (bare Al and bare As)"}], "method": {"slab": "The slab has 5 atomic layers, and was built at the bulk's r²SCAN+rVV10 lattice constants. Its lowest layer is held, as is the underside's ending of H. The top's reconstruction and cover were chosen, and weren't tested against others. For this record DFT relaxed all but the 24 held atoms of the slab's 72 (Al₃₀As₃₀H₁₂), in a periodic cell of 12.02 by 11.33 Å at 90° (1.36 nm²) that is 25 Å high. Any DFT that went into making the slab beforehand, as for its lattice constants, was done in our DFT code, another plane-wave PAW code.", "dft": "Plane-wave PAW DFT in VASP 6.6.1, with a cutoff of 500 eV, a 2×2 mesh of k-points shifted from Γ by 0.5 and 0.5 of a step, Gaussian smearing of 0.02 eV and a dipole correction. Each gas is one molecule in a box, at the same cutoff. The PAW datasets are VASP's Al, As_d, Ge_d and H_GW, whose projectors are applied in real space on slabs. Structures were converged on r²SCAN+rVV10's own forces, to 0.03 eV/Å unless a doubt says otherwise, by our optimiser, in which a learned potential only chooses the next point. Each energy is then a single point from a fresh start, with its total moment held at a whole number. Where a closed shell on a slab had orbitals that polarise easily, or a narrow gap, a start with opposed moments was tried too, and a triplet if that won, if the gap was narrow or, in r²SCAN+rVV10, if one atom had filled and empty levels close together. A molecule with a small gap was tried at other total moments. Other methods began from r²SCAN+rVV10's moments, and on a slab kept an open shell's total. The lowest state is given, and that search can miss a lower one. The values in HSE06-D3(BJ), rev-vdW-DF2 and RPBE are such single points on r²SCAN+rVV10's structures, and not those methods' own minima or saddles. RPBE has no dispersion term, so can put a state that dispersion binds, as it does a large adsorbed molecule, far too high. Short launches in RPBE start each run, seed its spins, and print the charges of r²SCAN+rVV10's orbitals, which they then hold still. Their energies and forces, of which VASP can warn, aren't used.", "search": "Paths were searched with the potential PET-MAD (PET-MAD-S 1.6, learned from r²SCAN without spin), with D3(BJ) added. From 2 choices of reacting atoms it relaxed 98 poses with the bonds half made, tried to climb from 15 of them to saddles, and drove the bonds from 10 other starts, and found 15 paths, repeats included. The choices were of these sorts: GeH₃ goes to the Al atom and H to the As atom; GeH₃ goes to the As atom and H to the Al atom. 3 of the lowest paths were then tried in DFT. The record gives one that runs downhill from the gas if there is one, and otherwise the lowest, preferring those without side reactions. Each saddle has a negative curvature in DFT, and was followed down on both sides. A lower path, or another reaction altogether, may exist. Any barrier between the gas and the path's start wasn't searched for in DFT.", "zero_point_terms": "They are harmonic, from the vibrations of 11 atoms at and around the reacting bonds, with all the others held. Each is for r²SCAN+rVV10's own states, and needn't suit a method whose value is between others. DFT's are from central differences of 0.03 Å, which soften the turning of an X–H, so that a free H₂'s or HF's reads up to about 200i cm⁻¹. "}, "known_errors": ["This sort of step missed our check against measurements. Against 3 measured activation energies of hydrides' and HCl's sticking on Si(001) and Ge(001), with zero-point terms added and the lowest of our mechanisms for each, r²SCAN+rVV10 was off by 0.33 eV on average (98% of their mean size), and too low in each. On the same structures the error was 0.26 eV (77%) in HSE06-D3(BJ), 0.21 eV (62%) in rev-vdW-DF2, 0.19 eV (57%) in RPBE. An apparent activation energy of sticking is only a rough measure of the saddle's energy from the gas. These checks, and any counts of repeated searches, are from calculations in our DFT code, another code. On our DFT code's structures for 81 cases, VASP's barriers and energies differed from that code's by a mean 0.016 eV in r²SCAN+rVV10 (1.4% of their mean size), by 0.009 eV or less in HSE06-D3(BJ) and RPBE (under 1%), and by 0.031 eV in rev-vdW-DF2 (3%). In the 38 quickest of 64 cases that were repeated whole, r²SCAN+rVV10's values differed by a median 0.013 eV (1%). But three of those searches ended with another path or site, and had values up to fourfold, or 1.5 eV, apart.", "In 94 random steps of this kind, a second search with two to four times the tries found a path more than 0.1 eV lower, or one with no barrier, in 6, where barriers averaged 1.0 eV. Six slower ones hadn't ended, and neither search can find a mechanism that wasn't among its routes.", "In our DFT code, a finer k-mesh moved barriers and reaction energies by under 0.01 eV on average (under 1%), and by 0.17 eV at most.", "Energies are electronic ones, extrapolated to no smearing, with no zero-point, thermal or entropy terms and no spin–orbit coupling. They hold for this slab and coverage, and the slab's size wasn't varied for this case."], "reacting_bonds": {"site_and_mechanism": "GeH₃ goes to the Al atom and H to the As atom", "bonds_to_form": ["Ge73–Al8", "H74–As4"], "bonds_to_break": ["Ge73–H74"]}, "outcome": "One saddle was found on the path.", "values": [{"quantity": "barrier", "definition": "The energy of the saddle less that of the path's start.", "eV": {"r²SCAN+rVV10": 1.07, "HSE06-D3(BJ)": 1.11, "rev-vdW-DF2": 1.02, "RPBE": 1.06}, "agreement": "The slab's 3 methods with dispersion span 0.09 eV, or 8% of r²SCAN+rVV10's value.", "zero_point_term_to_add_eV": {"r²SCAN+rVV10": -0.08}}, {"quantity": "saddle's energy from the gas", "definition": "The energy of the saddle less that of the reactants apart. It's negative where the saddle lies below the gas's level.", "eV": {"r²SCAN+rVV10": 0.61, "HSE06-D3(BJ)": 0.55, "rev-vdW-DF2": 0.62, "RPBE": 1.08}, "agreement": "The slab's 3 methods with dispersion agree on the sign, and span 0.07 eV, or 11% of r²SCAN+rVV10's value. RPBE, without dispersion, has the same sign as r²SCAN+rVV10.", "zero_point_term_to_add_eV": {"r²SCAN+rVV10": -0.05}}, {"quantity": "reverse barrier", "definition": "The energy of the saddle less that of the path's end.", "eV": {"r²SCAN+rVV10": 0.63, "HSE06-D3(BJ)": 0.72, "rev-vdW-DF2": 0.61, "RPBE": 0.59}, "agreement": "The slab's 3 methods with dispersion span 0.11 eV, or 17% of r²SCAN+rVV10's value.", "zero_point_term_to_add_eV": {"r²SCAN+rVV10": -0.05}}, {"quantity": "adsorption energy", "definition": "The energy of the path's start less that of the reactants apart. It's negative where the gas binds, before it reacts. Only places near the reacting sites were searched.", "eV": {"r²SCAN+rVV10": -0.46, "HSE06-D3(BJ)": -0.57, "rev-vdW-DF2": -0.4, "RPBE": 0.02}, "agreement": "The slab's 3 methods with dispersion agree on the sign, and span 0.17 eV, or 37% of r²SCAN+rVV10's value.", "zero_point_term_to_add_eV": {"r²SCAN+rVV10": 0.03}}, {"quantity": "reaction energy", "definition": "The energy of the path's end less that of the reactants apart. It's negative where the step releases energy. The product is the minimum in which this path ends, and may not be the lowest.", "eV": {"r²SCAN+rVV10": -0.02, "HSE06-D3(BJ)": -0.17, "rev-vdW-DF2": 0.01, "RPBE": 0.49}, "agreement": "The slab's 3 methods with dispersion lie on both sides of zero, and span 0.18 eV.", "zero_point_term_to_add_eV": {"r²SCAN+rVV10": 0.0}}, {"quantity": "reaction energy to the lowest product found", "definition": "The same equation's energy, to the lowest product of a separate search over sites and conformers, which a learned potential proposed and DFT relaxed. No path to that product was calculated. This case's series take this value. Its route or site, before it relaxed: GeH₃ goes to the As atom and H to the Al atom. In it As4 is bonded to Ge73, Al7, Al16 and Al8; Al8 is bonded to H74, As5, As20 and As4; Ge73 is bonded to H77, H76, H75 and As4; H74 is bonded to Al8.", "eV": {"r²SCAN+rVV10": -0.83, "HSE06-D3(BJ)": -0.98, "rev-vdW-DF2": -0.73, "RPBE": -0.16}, "agreement": "The slab's 3 methods with dispersion agree on the sign, and span 0.25 eV, or 30% of r²SCAN+rVV10's value. RPBE, without dispersion, has the same sign as r²SCAN+rVV10."}], "rate_constants": {"about": "log₁₀ of rates in s⁻¹ over one saddle at one site, by harmonic transition-state theory. Each takes its method's energies, and r²SCAN+rVV10's quantum vibrations of the atoms that the zero-point terms cover, with those under 50 cm⁻¹ raised to that. The spread is that of the methods with dispersion. It isn't the whole error, since tunnelling, other paths, anharmonic motion and the other atoms' entropy are left out. None is given where a barrier is too low for the theory, or from a molecule that the method binds by under 3kT. They haven't been checked against measurements, and aren't rates of growth or etching.", "tables": [{"of": "From the gas over the saddle. It's for a free site and an ideal gas at 1 Torr, and holds while adsorbed molecules mostly desorb again. None is given where they would mostly fill the site.", "rates": [{"celsius": 400, "log10_per_second": {"r²SCAN+rVV10": -1.2, "HSE06-D3(BJ)": -0.7, "rev-vdW-DF2": -1.3, "RPBE": -4.8}, "spread_in_decades": 0.6}, {"celsius": 550, "log10_per_second": {"r²SCAN+rVV10": -0.3, "HSE06-D3(BJ)": 0.1, "rev-vdW-DF2": -0.3, "RPBE": -3.2}, "spread_in_decades": 0.4}, {"celsius": 700, "log10_per_second": {"r²SCAN+rVV10": 0.4, "HSE06-D3(BJ)": 0.7, "rev-vdW-DF2": 0.3, "RPBE": -2.1}, "spread_in_decades": 0.4}]}, {"of": "From the path's start over the saddle. The molecule can desorb instead, so this doesn't rank gases by how readily they react.", "rates": [{"celsius": 400, "log10_per_second": {"r²SCAN+rVV10": 5.0, "HSE06-D3(BJ)": 4.7, "rev-vdW-DF2": 5.4, "RPBE": null}, "spread_in_decades": 0.7}, {"celsius": 550, "log10_per_second": {"r²SCAN+rVV10": 6.4, "HSE06-D3(BJ)": 6.1, "rev-vdW-DF2": 6.7, "RPBE": null}, "spread_in_decades": 0.6}, {"celsius": 700, "log10_per_second": {"r²SCAN+rVV10": 7.4, "HSE06-D3(BJ)": 7.1, "rev-vdW-DF2": 7.6, "RPBE": null}, "spread_in_decades": 0.5}]}, {"of": "Backwards from the path's end over the saddle.", "rates": [{"celsius": 400, "log10_per_second": {"r²SCAN+rVV10": 8.4, "HSE06-D3(BJ)": 7.7, "rev-vdW-DF2": 8.5, "RPBE": 8.7}, "spread_in_decades": 0.8}, {"celsius": 550, "log10_per_second": {"r²SCAN+rVV10": 9.2, "HSE06-D3(BJ)": 8.6, "rev-vdW-DF2": 9.3, "RPBE": 9.4}, "spread_in_decades": 0.7}, {"celsius": 700, "log10_per_second": {"r²SCAN+rVV10": 9.8, "HSE06-D3(BJ)": 9.3, "rev-vdW-DF2": 9.9, "RPBE": 10.0}, "spread_in_decades": 0.6}]}]}, "notes": ["HSE06-D3(BJ)'s exact exchange is on VASP's coarser grid (PRECFOCK = Fast). "], "states": {"about": "All of these are r²SCAN+rVV10's, unless a key names another method. An atom's number is its place in the cell, and a bonded neighbour is any atom within about 1.3 times the sum of the covalent radii, which at a saddle can be a mere contact. Energies count from the surface before the step, with any arriving gas far away. An imaginary wavenumber is from DFT's curvature along a direction that the optimiser's model gave, so its size is roughly a lower limit. Stiff vibrations are the harmonic ones above 1300 cm⁻¹, of the atoms around the reacting bonds alone. A slab's gap and edges are those of the whole thin slab at its k-points, surface states and underside included, so they aren't the material's own. Those points omit Γ, so they can overstate even the slab's gap, and serve only to compare states. Where a molecule has no bound empty level, its LUMO is a state of its box. The dipole is the whole cell's, and is positive where its positive end is on top. Bader's charges are from VASP's smooth valence density, in basins that critic2 found, and in tests lay up to 0.23 e from those of our DFT code (about 6% of Si's, and 10% of H's). ", "in_order": [{"state": "the surface before the step", "is": "a minimum", "bonded_neighbours_Å": {"As4": "Al7 2.41, Al8 2.41, Al16 2.46", "Al8": "As5 2.41, As20 2.41, As4 2.41"}, "bader_charges_e": {"As4": -1.83, "Al8": 1.87}, "gap_eV": {"r²SCAN+rVV10": 1.85, "HSE06-D3(BJ)": 2.2}, "band_edges_from_the_vacuum_eV": {"r²SCAN+rVV10": {"highest_filled": -5.81, "lowest_empty": -3.96}, "HSE06-D3(BJ)": {"highest_filled": -6.0, "lowest_empty": -3.8}}, "dipole_e_Å": 0.06}, {"state": "the arriving gas", "is": "a molecule of GeH₄", "lengths_Å": {"Ge73–H74": 1.52}, "stiff_vibrations_per_cm": [2158, 2172, 2174, 2178], "bonded_neighbours_Å": {"Ge73": "H74 1.52, H75 1.52, H76 1.52, H77 1.52", "H74": "Ge73 1.52"}, "bader_charges_e": {"Ge73": 1.25, "H74": -0.31}, "homo_lumo_gap_eV": {"r²SCAN+rVV10": 8.41, "HSE06-D3(BJ)": 8.65}}, {"state": "the path's start", "is": "a minimum", "energy_eV": -0.46, "lengths_Å": {"Ge73–Al8": 3.27, "H74–As4": 3.41, "Ge73–H74": 1.57}, "stiff_vibrations_per_cm": [1955, 2164, 2190, 2206], "bonded_neighbours_Å": {"As4": "Al7 2.41, Al8 2.43, Al16 2.45", "Al8": "H74 1.95, As20 2.43, As5 2.43, As4 2.43", "Ge73": "H75 1.52, H76 1.52, H77 1.52, H74 1.57", "H74": "Ge73 1.57, Al8 1.95"}, "bader_charges_e": {"As4": -1.83, "Al8": 1.94, "Ge73": 1.28, "H74": -0.48, "sum over the atoms from the gas": -0.04}, "gap_eV": {"r²SCAN+rVV10": 1.89, "HSE06-D3(BJ)": 2.24}, "dipole_e_Å": 0.38, "other_bonds_since_the_reactants": "Al8–H74 formed"}, {"state": "the saddle", "is": "a saddle", "energy_eV": 0.61, "lengths_Å": {"Ge73–Al8": 2.61, "H74–As4": 1.8, "Ge73–H74": 2.0}, "angles_deg": {"H74–Ge73–Al8": 42, "Ge73–H74–As4": 162}, "imaginary_wavenumber_per_cm": 552, "stiff_vibrations_per_cm": [1402, 2086, 2120, 2126], "bonded_neighbours_Å": {"As4": "H74 1.80, Al7 2.42, Al16 2.47, Al8 2.71", "Al8": "H74 1.74, As5 2.42, As20 2.43, As4 2.71, Ge73 2.61", "Ge73": "H76 1.53, H77 1.53, H75 1.53, Al8 2.61", "H74": "Al8 1.74, As4 1.80"}, "bader_charges_e": {"As4": -1.37, "Al8": 1.93, "Ge73": 0.66, "H74": -0.35, "sum over the atoms from the gas": -0.57}, "gap_eV": {"r²SCAN+rVV10": 1.89, "HSE06-D3(BJ)": 2.24}, "dipole_e_Å": 0.05}, {"state": "the path's end", "is": "a minimum", "energy_eV": -0.02, "lengths_Å": {"Ge73–Al8": 2.46, "H74–As4": 1.56, "Ge73–H74": 3.66}, "stiff_vibrations_per_cm": [1906, 2083, 2098, 2118], "bonded_neighbours_Å": {"As4": "H74 1.56, Al7 2.44, Al16 2.48, Al8 2.76", "Al8": "As5 2.44, As20 2.47, As4 2.76, Ge73 2.46", "Ge73": "H75 1.53, H76 1.53, H77 1.54, Al8 2.46", "H74": "As4 1.56"}, "bader_charges_e": {"As4": -1.02, "Al8": 1.91, "Ge73": 0.37, "H74": -0.34, "sum over the atoms from the gas": -0.91}, "gap_eV": {"r²SCAN+rVV10": 1.93, "HSE06-D3(BJ)": 2.29}, "dipole_e_Å": -0.06}]}, "structures": {"about": "Positions in Å of the reacting groups and the atoms that hold them, with the vacuum along +z. The slab is periodic in its plane, so two bonded atoms may be printed a cell apart. The minima and saddles are r²SCAN+rVV10's.", "the path's start": "As4 2.01 4.02 15.51; As5 6.01 4.01 15.50; Al7 0.00 5.18 14.84; Al8 4.01 5.28 14.96; Al16 2.01 2.80 13.38; As20 4.01 7.02 13.27; Ge73 4.51 6.80 17.82; H74 4.01 6.65 16.34; H75 6.02 6.86 17.77; H76 3.87 8.08 18.31; H77 4.00 5.57 18.56", "the saddle": "As4 1.90 3.92 15.51; As5 6.01 3.95 15.52; Al7 -0.08 5.15 14.84; Al8 4.13 5.41 15.11; Al16 2.03 2.80 13.32; As20 3.99 7.00 13.28; Ge73 3.76 6.55 17.43; H74 2.77 5.35 16.19; H75 4.74 7.73 17.43; H76 2.38 7.07 17.83; H77 4.20 5.52 18.48", "the path's end": "As4 1.97 4.11 15.33; As5 5.99 4.00 15.52; Al7 -0.15 5.20 14.83; Al8 4.23 5.68 15.38; Al16 1.98 2.71 13.27; As20 4.04 7.02 13.31; Ge73 3.57 6.68 17.52; H74 2.54 5.19 14.34; H75 4.26 7.99 17.92; H76 2.06 6.92 17.59; H77 3.89 5.65 18.62"}, "run_times": ["relaxations with the learned potential PET-MAD and D3(BJ) (72 atoms): 24 s on 8 vCPUs (AMD EPYC).", "search for the step's paths with the learned potential PET-MAD and D3(BJ) (77 atoms): 338 s on 16 vCPUs (Intel Xeon).", "r²SCAN+rVV10 relaxation in VASP, with the learned potential PET-MAD choosing the steps, 5 runs (72 to 77 atoms): 600 to 912 s each on 32 vCPUs (AMD EPYC, Intel Xeon).", "r²SCAN+rVV10 single point in VASP, after a rough start in RPBE, 8 runs (72 to 77 atoms): 327 to 1,394 s each on 32 vCPUs (AMD EPYC, Intel Xeon).", "r²SCAN+rVV10 relaxation of a molecule in VASP, with the learned potential PET-MAD choosing the steps (5 atoms): 126 s on 8 vCPUs (Intel Xeon).", "r²SCAN+rVV10 single point of a molecule in VASP, after a rough start in RPBE (5 atoms): 117 s on 8 vCPUs (AMD EPYC).", "r²SCAN+rVV10 search for saddles and their ends in VASP, with the learned potential PET-MAD choosing the steps (77 atoms): 8,628 s on 32 vCPUs (Intel Xeon).", "rev-vdW-DF2 single point of a molecule in VASP, after a rough start in RPBE (5 atoms): 62 s on 8 vCPUs (AMD EPYC).", "RPBE single point of a molecule in VASP, after a rough start in RPBE (5 atoms): 32 s on 8 vCPUs (AMD EPYC).", "HSE06-D3(BJ) single point of a molecule in VASP, after a rough start in RPBE (5 atoms): 39 s on 8 vCPUs (AMD EPYC).", "rev-vdW-DF2 single point in VASP, after a rough start in RPBE, 5 runs (72 to 77 atoms): 495 to 1,883 s each on 32 vCPUs (AMD EPYC).", "RPBE single point in VASP, after a rough start in RPBE, 5 runs (72 to 77 atoms): 457 to 638 s each on 32 vCPUs (AMD EPYC, Intel Xeon).", "HSE06-D3(BJ) single point in VASP, after a rough start in RPBE, 5 runs (72 to 77 atoms): 1,726 to 4,880 s each on 32 vCPUs (AMD EPYC, Intel Xeon).", "r²SCAN+rVV10 force constants by finite differences in VASP, 4 runs (72 to 77 atoms): 4,952 to 8,940 s each on 32 vCPUs (AMD EPYC, Intel Xeon).", "r²SCAN+rVV10 force constants by finite differences in VASP (5 atoms): 943 s on 8 vCPUs (AMD EPYC).", "search for the lowest product with the learned potential PET-MAD and D3(BJ) (77 atoms): 183 s on 16 vCPUs (AMD EPYC)."]}